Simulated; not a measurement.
{"formula": "Zr2Zn16Al", "space_group": "R3m", "property": "Bader charges", "method": {"name": "r²SCAN, with Bader's analysis of the density", "program": "our DFT code", "known_error": "In our tests on over 100 crystals, our DFT code's and VASP's mean charges of an element differed by 0.01 e in the median, and by about 0.3 e at most, in perchlorates, where our DFT code's match a calculation with all the electrons."}, "notes": ["Sites are numbered by element in the order of the structure's list, and are given only where an element's atoms differ by 0.05 e or more.", "A Bader charge is not an oxidation state: in a salt it's usually smaller, and in an alloy it also counts how the atoms share the space.", "Our own script averages the atoms' charges, and gives any maximum of the density on a bond between two like atoms of a non-metal or metalloid to those atoms.", "Electrons between the atoms, as in an electride, count as an atom's unless the density has a maximum there."], "values": {"mean_charges_e": {"Zr": 1.43, "Zn": -0.22, "Al": 0.6}, "charges_of_unlike_sites_e": {"Zn1": -0.31, "Zn2": -0.19, "Zn3": -0.23, "Zn4": -0.24, "Zn5": -0.19}, "mean_basin_volumes_Å3": {"Zr": 16.7, "Zn": 14.6, "Al": 13.3}}, "structure": {"cell": {"a": 8.735, "c": 12.756}, "sites": [["Zr", "3a", 0, 0, 0], ["Zr", "3a", 0, 0, 0.3299], ["Zn", "3a", 0, 0, 0.5627], ["Zn", "9b", 0.1599, 0.8401, 0.1514], ["Zn", "9b", 0.1649, 0.8351, 0.499], ["Zn", "9b", 0.1723, 0.8277, 0.8476], ["Zn", "18c", 0, 0.3048, 0.6658], ["Al", "3a", 0, 0, 0.7649]], "relaxed_in": "r²SCAN", "starting_structure": "a calculated one from the Alexandria database"}, "ground_state": {"method": "r²SCAN", "program": "our DFT code", "energy_above_hull_meV_per_atom": 22, "magnetic_order": "none"}, "run_times": {"this_property": ["Our DFT code, r²SCAN single point with Bader charges (19 atoms, 400 k-points): 44 s on 16 vCPUs (Intel Xeon)."]}}